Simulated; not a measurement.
{"formula": "Ba5Pt", "space_group": "Cm", "property": "relaxed structure and formation energy", "method": {"name": "r²SCAN", "program": "our DFT code", "known_error": "On alloys and other crystals with few anions or none in our tests, it missed measured formation enthalpies by 0.05 eV per atom and volumes by 1.5% on average. Its competing phases and elements may have used any of our builds. Put on one zero, their energies agreed within 0.13 meV per atom in nine of ten, but about one magnetic run in fifty ended in another state."}, "notes": ["A learned potential took the relaxation's first steps, and DFT finished it. No distortion of lower symmetry was looked for, except any that an order of spins or orbitals brings, so the crystal may be unstable against one.", "The values with spin–orbit coupling rest on a further run, with no atom moved and the spins started along c. All the others leave it out. In our tests on six compounds, our DFT code and VASP differed by 0.01 eV per atom on average in the coupling's effect on the formation energy.", "The hull is built from a list of measured and predicted phases of these elements, in the same method. Most of those were relaxed by a learned potential and then loosely by DFT, which in a few left the potential's cell as it was.", "In our tests the cohesive energies of 22 transition metals missed by 0.4 eV per atom on average, and a compound carries its elements' errors in proportion.", "The states at the Fermi level are averaged over about 0.1 eV.", "A label such as Ba1 counts that element's sites, in the structure's order.", "The formation energy is relative to bcc Ba and fcc Pt.", "Our list of phases has no other structure of this formula, so none was compared."], "caution": "Some of these results are doubtful; see the notes after them.", "structure": {"cell": {"a": 15.302, "b": 4.308, "c": 10.036, "beta": 100.99}, "sites": [["Ba", "2a", 0, 0, 0], ["Ba", "2a", 0.1029, 0, 0.4218], ["Ba", "2a", 0.2989, 0, 0.2251], ["Ba", "2a", 0.3939, 0, 0.6118], ["Ba", "2a", 0.7049, 0, 0.7922], ["Pt", "2a", 0.7541, 0, 0.4826]], "relaxed_in": "r²SCAN", "before_relaxation": {"source": "a calculated one from the Alexandria database", "space_group": "Cm", "cell": {"a": 15.003, "b": 4.36, "c": 10.029, "beta": 101.2}, "sites": [["Ba", "2a", 0, 0, 0], ["Ba", "2a", 0.0928, 0, 0.426], ["Ba", "2a", 0.2946, 0, 0.2242], ["Ba", "2a", 0.3918, 0, 0.6182], ["Ba", "2a", 0.7037, 0, 0.7928], ["Pt", "2a", 0.7502, 0, 0.4786]]}}, "values": {"formation_energy_eV_per_atom": -0.312, "energy_above_hull_meV_per_atom": 74, "cohesive_energy_eV_per_atom": 2.96, "band_gap_eV": 0.0, "states_at_fermi_level_per_eV_per_atom": 0.77, "unenhanced_sommerfeld_coefficient_mJ_per_K2_per_mol_of_atoms": 1.82, "density_g_per_cm3": 4.51, "volume_Å3_per_atom": 54.12, "magnetic_order": "antiferromagnetic", "kind_of_order_is_decided_in_this_method": true, "net_moment_μB_per_formula_unit": 0.0, "formation_energy_with_spin_orbit_eV_per_atom": -0.291, "band_gap_with_spin_orbit_eV": 0.0, "states_at_fermi_level_with_spin_orbit_per_eV_per_atom": 0.77, "dimensions_of_bonding": 3, "is_polar": true, "nearest_neighbours_Å": {"Ba–Pt": 3.14, "Ba–Ba": 3.88}, "neighbours": {"Ba1": "11 Ba at 4.23 to 4.70 Å", "Ba2": "2 Pt at 3.14 Å (87° apart) and 6 Ba at 3.89 to 4.32 Å", "Ba3": "2 Pt at 3.53 Å and 9 Ba at 3.88 to 4.82 Å", "Ba4": "2 Pt at 3.14 Å (87° apart) and 10 Ba at 3.88 to 4.56 Å", "Ba5": "1 Pt at 3.33 Å and 9 Ba at 4.27 to 4.62 Å", "Pt": "7 Ba (4 at 3.14, 1 at 3.33 and 2 at 3.53 Å)"}, "energy_above_that_mixture_meV_per_atom": 74}, "notes_on_the_results": {"notes": ["Only some starts reach its moments, and DFT often gives such a metal moments that the real one lacks, so this one's may not be real."]}, "run_times": {"relaxation_and_ground_state": ["The learned potential PET-MAD, first guess at the structure, which DFT may not use (6 atoms): 12 s on 4 vCPUs (AMD EPYC).", "Our DFT code, r²SCAN single point, 7 runs (6 atoms): from 11 s (120 k-points, light settings) to 3.3 min (120 k-points, spin-polarised, light settings) on 4 vCPUs, summing to 7.1 min.", "Our DFT code, r²SCAN single point, 4 runs (12 atoms, spin-polarised, light settings): from 1.8 min (60 k-points) to 4.5 min (64 k-points) on 16 vCPUs (Intel Xeon), summing to 12 min.", "Our DFT code, r²SCAN relaxation, 4 runs: from 44 s (6 atoms, 324 k-points, 6 steps) to 5.7 min (12 atoms, 80 k-points, spin-polarised, 5 steps) on 16 vCPUs (Intel Xeon), summing to 14 min.", "Our DFT code, r²SCAN single point with band energies (12 atoms, 150 k-points, bands at 146 k-points, spin-polarised): 5.3 min on 16 vCPUs (Intel Xeon).", "Our DFT code, r²SCAN single point with density of states (12 atoms, 40 k-points, 320-point k-mesh for the density of states, spin-polarised): 64 s on 16 vCPUs (AMD EPYC).", "Our DFT code, r²SCAN+SOC single point with density of states (12 atoms, 40 k-points, 320-point k-mesh for the density of states): 3.4 min on 16 vCPUs (AMD EPYC).", "Together these used 10 vCPU-hours."]}}